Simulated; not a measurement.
{"formula": "AgGaO2", "space_group": "R-3m", "property": "the elastic constants, and the bulk, shear and Young's moduli, in HSE06+D3", "method": {"name": "small strains in HSE06, starting from the crystal as relaxed in HSE06+D3", "program": "dft", "run_in": "HSE06+D3", "as_run": ["The DFT code strained the relaxed crystal in HSE06+D3. Its stresses are corrected for a coarse k-mesh by runs of r²SCAN+rVV10."], "in_general": "The crystal is relaxed in HSE06, with D3 dispersion if its ground state is in HSE06+D3 or has layers, chains or molecules, and strained slightly along each independent direction, in its magnetic order. Each cell's atoms are relaxed on a coarse k-mesh, and r²SCAN's change of stress on a fine one corrects for that, except in magnetic, correlated or nearly gapless insulators. The moduli are Hill's means at 0 K. The DFT code relaxes the crystal and each strained cell's atoms, and gives the stresses. Our own scripts combine them and fit the constants."}, "notes": ["The DFT code strained the relaxed crystal in HSE06+D3. Its stresses are corrected for a coarse k-mesh by runs of r²SCAN+rVV10."], "caution": "Some of these results are doubtful; see the notes after them.", "structure": {"cell": {"a": 2.964, "c": 18.457}, "sites": [["Ag", "3a", 0, 0, 0], ["Ga", "3b", 0, 0, 0.5], ["O", "6c", 0, 0, 0.1126]], "relaxed_in": "HSE06+D3", "starting_structure": "a calculated one from the Open Quantum Materials Database"}, "values": {"bulk_modulus_in_HSE06+D3_in_GPa": 167, "shear_modulus_in_HSE06+D3_in_GPa": 47, "Young's_modulus_in_HSE06+D3_in_GPa": 129}, "notes_on_the_results": {"notes": ["Elastic constants in GPa (atoms relaxed under strains of about 1%, x along a and y in the plane of a and b): C₁₁ = 271, C₁₂ = 94.6, C₁₃ = 82.6, C₃₃ = 480, C₄₄ = 10.2, C₁₄ = 2.5.", "A polycrystal, by Hill's mean: bulk modulus 167 GPa, shear modulus 47.2 GPa, Young's modulus 129 GPa, Poisson's ratio 0.37. The crystal is so anisotropic that the mean is only a rough guide, since Reuss's and Voigt's bounds put the shear modulus between 22.0 and 72.5 GPa.", "Held at HSE06+D3's lattice and not its own, and with its atoms relaxed, r²SCAN+rVV10 gives a bulk modulus of 176 GPa and a shear modulus of 45.9 GPa."]}, "run_times": {"this_calculation": ["r²SCAN+rVV10 relaxation in a fixed cell for the elastic constants, 5 runs (4 atoms, 400 k-points): from 5 s to 13 s (both of those: 3 steps) on 4 vCPUs, summing to 49 s.", "HSE06+D3 relaxation in a fixed cell for the elastic constants, 4 runs (4 atoms, 100 k-points, 2 steps): 4 to 8 s each on 16 vCPUs, summing to 25 s.", "r²SCAN+rVV10 single point for the elastic constants, 8 runs (4 atoms): from 5 s (100 k-points) to 8 s (400 k-points) on 4 vCPUs (Intel Xeon), summing to 52 s.", "Together these used 13 vCPU-minutes."]}}